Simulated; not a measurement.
{"formula": "Y2MgInN", "space_group": "P4/mmm", "property": "plasma frequency and Fermi velocity", "method": {"name": "r²SCAN", "program": "The DFT code and BoltzTraP2 26.3.1", "known_error": "In our tests on 28 metals, its plasma frequencies missed the measured ones by 13% in the median and were mostly too high, most of all in the magnets Fe and FeSn, at 1.7 and 2.6 times the measured."}, "notes": ["The sums over the Fermi surface are at 300 K, without spin–orbit coupling. The plasma frequency is Drude's, unscreened. All electrons are taken to have one mean free path λ, which isn't calculated. Correlations that make electrons heavier are left out."], "caution": "Some of these results are doubtful; see the notes after them.", "structure": {"cell": {"a": 4.823, "c": 4.391}, "sites": [["Y", "2e", 0, 0.5, 0.5], ["Mg", "1a", 0, 0, 0], ["In", "1c", 0.5, 0.5, 0], ["N", "1b", 0, 0, 0.5]], "relaxed_in": "r²SCAN", "starting_structure": "a calculated one from the Alexandria database"}, "values": {"plasma_frequency_eV": 1.09, "rms_fermi_velocity_1e5_m_per_s": 4.12, "resistivity_times_mean_free_path_1e-16_ohm_m2": 202, "lowest_plasma_frequency_eV": 1.06, "highest_plasma_frequency_eV": 1.17, "resistivity_times_mean_free_path_along_best_axis_1e-16_ohm_m2": 190, "resistivity_times_mean_free_path_along_worst_axis_1e-16_ohm_m2": 209}, "ground_state": {"method": "r²SCAN", "program": "dft", "energy_above_hull_meV_per_atom": 84, "magnetic_order": "none"}, "notes_on_the_results": {"notes": ["The plasma frequency is 1.06 eV in the ab plane and 1.17 along c, with a root mean square of 1.09. On their own k-mesh, these sums have 0.055 states per eV and atom at the Fermi level.", "The resistivity times λ is 209 × 10⁻¹⁶ Ω m² in the ab plane and 190 along c, with a harmonic mean of 202.", "A check of the slopes at some points suggests that the interpolation makes the plasma frequency about 4% too low.", "In this method it has few carriers, whose number rests on a slight overlap of the bands, so these figures are only rough."]}, "run_times": {"this_property": ["r²SCAN single point with band energies, 7 runs (5 atoms, 432 k-points): from 12 s to 20 s (both of those: bands at 320 k-points) on 4 vCPUs (AMD EPYC), summing to 1.8 min.", "r²SCAN single point with band energies, 6 runs (5 atoms, 432 k-points): from 6 s (bands at 484 k-points) to 19 s (bands at 2,912 k-points) on 16 vCPUs (AMD EPYC), summing to 87 s.", "BoltzTraP2, band interpolation and Boltzmann transport, 4 runs (5 atoms, 3 bands): from 3 s (80 irreducible k-points) to 13 s (1,210 irreducible k-points) on 4 vCPUs (AMD EPYC), summing to 25 s.", "BoltzTraP2, band interpolation and Boltzmann transport, 2 runs (5 atoms, 3 bands): 66 s (3,255 irreducible k-points) and 8.8 min (8,736 irreducible k-points) on 32 vCPUs (AMD EPYC).", "Together these used 5.8 vCPU-hours."]}}